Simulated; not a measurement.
{"formula": "CsZnScSe3", "space_group": "Cmcm", "property": "electric field gradients and quadrupole couplings", "method": {"name": "r²SCAN+rVV10", "program": "dft", "known_error": "In our tests on 74 crystals, 83 quadrupole couplings of various elements lay typically 10% from the measured ones, and within 25% four times in five, though small ones can be far off."}, "notes": ["The gradients are for atoms at rest. Vzz is the tensor's principal value of largest size. A coupling is the size of eQVzz/h, for the isotope's tabulated quadrupole moment Q (Stone, IAEA, INDC(NDS)-0833, 2021). A site's number counts its element's sites in the structure's order.", "The remaining notes are on the crystal's structure and ground state.", "The gap in r²SCAN+rVV10 is typically 20 to 30% too narrow, by our tests."], "structure": {"cell": {"a": 3.979, "b": 15.824, "c": 10.48}, "sites": [["Cs", "4c", 0, 0.2564, 0.25], ["Zn", "4c", 0, 0.5391, 0.25], ["Sc", "4a", 0, 0, 0], ["Se", "4c", 0, 0.9452, 0.25], ["Se", "8f", 0, 0.3859, 0.5497]], "relaxed_in": "r²SCAN+rVV10", "starting_structure": "a calculated one, made by putting other elements into a structure from the Materials Project or the Crystallography Open Database and relaxing it with the learned potential PET-OMat"}, "values": {"sites": {"Cs": {"Vzz_1e21_V_per_m2": 7.49, "asymmetry": 0.4, "isotope": "133Cs", "quadrupole_coupling_size_MHz": 0.622, "highest_NQR_line_MHz": 0.131}, "Zn": {"Vzz_1e21_V_per_m2": -2.87, "asymmetry": 0.24, "isotope": "67Zn", "quadrupole_coupling_size_MHz": 8.48, "highest_NQR_line_MHz": 2.52}, "Sc": {"Vzz_1e21_V_per_m2": 1.93, "asymmetry": 0.05, "Vzz_axis": "towards a neighbouring Se", "isotope": "45Sc", "quadrupole_coupling_size_MHz": 10.3, "highest_NQR_line_MHz": 2.2}, "Se1": {"Vzz_1e21_V_per_m2": 7.01, "asymmetry": 0.29}, "Se2": {"Vzz_1e21_V_per_m2": 12.0, "asymmetry": 0.18}}}, "ground_state": {"method": "r²SCAN+rVV10", "program": "dft", "energy_above_hull_meV_per_atom": 0, "magnetic_order": "none"}, "notes_on_the_results": {"notes": ["Among the atoms of Sc, Vzz lies along 2 different directions."]}, "run_times": {"this_property": ["r²SCAN+rVV10 single point with electric field gradients (12 atoms, 120 k-points): 67 s on 4 vCPUs (Intel Xeon)."]}}